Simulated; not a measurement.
{"formula": "LiCa7Ge3H3", "space_group": "Pnma", "property": "band gap", "method": {"name": "HSE06, without phonons or spin–orbit coupling, but for the values that name the coupling", "program": "dft", "known_error": "In our tests on 150 semiconductors to which it gave 1 to 4 eV, HSE06 missed the measured gap by 0.3 eV on average, and was up to about 1 eV too narrow in ionic ones."}, "structure": {"cell": {"a": 9.822, "b": 13.714, "c": 8.727}, "sites": [["Li", "4c", 0.135, 0.25, 0.2443], ["Ca", "4c", 0.3838, 0.25, 0.8047], ["Ca", "8d", 0.0892, 0.1101, 0.945], ["Ca", "8d", 0.1135, 0.6105, 0.6698], ["Ca", "8d", 0.1847, 0.119, 0.5457], ["Ge", "4c", 0.3929, 0.25, 0.4235], ["Ge", "8d", 0.1317, 0.5251, 0.2875], ["H", "4c", 0.0234, 0.25, 0.4597], ["H", "4c", 0.1334, 0.25, 0.748], ["H", "4c", 0.2479, 0.25, 0.0408]], "relaxed_in": "r²SCAN", "starting_structure": "a calculated one from the Materials Project"}, "values": {"band_gap_eV": 1.24, "gap_type": "direct", "valence_top_at": "Γ", "conduction_bottom_at": "Γ", "least_direct_gap_eV": 1.24, "band_gap_with_spin_orbit_eV": 1.23}, "ground_state": {"method": "r²SCAN", "program": "dft", "energy_above_hull_meV_per_atom": 0, "band_gap_eV": 1.0, "magnetic_order": "none"}, "notes_on_the_results": {"notes": ["The gap with spin–orbit coupling is HSE06's, less the 0.01 eV that the coupling takes from the gap in r²SCAN on this structure."]}, "run_times": {"this_property": ["HSE06 single point with band energies (56 atoms, 4 k-points, bands at 6 k-points): 56 s on 32 vCPUs (Intel Xeon).", "r²SCAN+SOC single point with band energies (56 atoms, 8 k-points, with a search for the band edges over many further k-points): 96 s on 16 vCPUs (Intel Xeon).", "Together these used 55 vCPU-minutes.", "Of these, the runs added for a study of the band edges with spin–orbit coupling (methods run: r²SCAN+SOC) used 26 vCPU-minutes.", "A calculation may also rest on runs that weren't added for it."]}}